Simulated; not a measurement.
{"material": "amorphous SiO₂/largely crystalline HfO₂ with an oxide layer of 75% Sr and 25% In", "family": "dipole layers between amorphous silica and largely crystalline hafnia", "design": {"dopant": "Sr", "codopant": "In", "share": 25}, "added_cations_1e14_per_cm2": {"In": 1.81, "Sr": 5.44}, "method": "Learned potentials made this structure. NEP89 quenched the two films, and PET-MAD relaxed them, and then, with every mass set to 25 u, melted the middle of the stack at 5000 K, held it at 3200 K for 4.5 ps, cooled it to 1400 K in 9 ps and then to 100 K, and relaxed it. r²SCAN at 500 eV (PAW, Γ point, dipole correction) then relaxed it for up to 12 steps, towards 0.12 eV/Å. Atoms tagged 0 stayed where the potentials put them, and those tagged 2 moved as one body. The undoped stacks' and crystalline oxides' values were calculated beforehand in the DFT code, with the same PAW files. A threshold shift is the vacuum step of a blank, which is the same stack with a layer of HfO₂, less this stack's.", "check_against_measurements": "This method missed its check: for six elements, differences between mean shifts were 0.32 V off, where 0.25 was allowed and predicting no change gives 0.44. That supports a large change's direction, and not its size. The other quantities are unchecked. No measured shift was compared for In. Measured with Sr alone, in other stacks: the most negative of five caps of unknown dose (Kirsch et al., Applied Physics Letters, 2008), whose shifts were 0.25 to 0.6 V in size (Sivasubramani et al., VLSI Symposium 2007).", "limits": "There is no silicon channel, gate metal or fixed charge, and the layer was put at the interface by hand. The potentials have no explicit long-range electrostatics. PET-MAD's energies favour large dipoles more than r²SCAN's do, so it probably exaggerates differences between layers. The slab's free faces can set its gap. The melt's height is fixed by an assumed volume for each oxide, which the added thickness mostly repeats.", "note": "This is one small glass. Its step scatters from glass to glass by 0.6 to 1.2 V, depending on the layer, so only the mean of many is a prediction. A state's shares are as the DFT code divides it among the atoms, and another division would give other shares.", "zero_of_the_shifts": "The blank only adds HfO₂ to HfO₂, which should shift nothing, yet its vacuum step lies 0.26 ± 0.05 V from that of the stack with no layer, for an unknown cause. So the zero of these shifts is unsure by about that much, and those from the blank were mostly more negative than the measured ones.", "threshold_shift_of_all_cells_V": {"mean": -1.067, "standard_error": 0.08, "cells": 127, "mean_from_the_stack_with_no_layer": -0.805}, "r2SCAN": {"vacuum_step_hafnia_less_silica_eV": -0.745, "slab_gap_eV": 2.635, "highest_filled_state_shares": {"O": 0.91, "Si": 0.0, "Hf": 0.0, "Sr": 0.09, "In": 0.0}, "lowest_empty_state_shares": {"O": 0.55, "Si": 0.06, "Hf": 0.02, "Sr": 0.03, "In": 0.33}, "threshold_shift_V": 0.198, "largest_force_left_eV_per_angstrom": 0.774, "dopants": {"In": {"effective_coordination_number": 4.18, "oxygen_bond_angstrom": 2.113, "share_of_its_oxygens_on_Si": 0.88, "share_of_its_oxygens_on_Hf": 0.25}, "Sr": {"effective_coordination_number": 4.26, "oxygen_bond_angstrom": 2.458, "share_of_its_oxygens_on_Si": 0.43, "share_of_its_oxygens_on_Hf": 0.62}}, "Si_O_Si_bridges": 40, "oxygens_on_one_Si": 16, "O_O_bonds": 0}, "structure_from_the_learned_potentials": {"cell_angstrom": [10.5, 10.5, 29.0], "elements": "O O Si Si O O O O O Si O O O Si Si Si O O Si O Si O O Si O Si O Si O O O O O O O Si Si O Si O Si Si Si O O O Si Si O Si O O O O Si O O Si O O O O O O Si O O O O O Si O Hf O O O O Hf Hf Hf O O O O O Hf O Hf O Hf O O O O Hf Hf O O Hf O O O Hf Hf Hf O O O O Hf O O Hf O O Hf Hf O O O O O O O O Hf O Hf O O O O Hf O O O Hf Hf O Hf O O Hf O Sr Sr Sr Sr Sr O O O O O O O O In In Sr O", "tags": "01011100010100111110101100111011011000000010000101000001101110110101001122121222111121212111222212121112122211222112112212211112111212212221121211111111111111111", "positions_angstrom": [[4.548, 9.423, 6.221], [9.817, 3.419, 9.341], [1.286, 8.733, 8.83], [0.71, 2.631, 9.645], [10.261, 2.964, 15.337], [4.041, 0.009, 10.04], [8.358, 1.677, 8.391], [8.595, 7.397, 7.685], [8.01, 4.345, 7.496], [4.141, 6.352, 10.195], [7.079, 8.586, 5.732], [0.642, 1.639, 10.931], [4.397, 6.359, 8.608], [4.321, 5.8, 7.112], [4.937, 9.4, 10.865], [0.411, 1.6, 15.962], [8.894, 8.284, 10.285], [8.53, 6.622, 13.095], [6.456, 9.092, 16.351], [0.946, 1.65, 8.373], [9.316, 7.117, 9.147], [2.76, 8.645, 8.143], [6.038, 1.515, 9.639], [6.57, 2.986, 14.116], [8.089, 6.135, 5.505], [7.242, 4.876, 6.152], [6.512, 9.49, 10.428], [4.413, 1.566, 9.643], [4.74, 9.626, 12.452], [6.336, 0.711, 5.249], [4.537, 7.849, 10.635], [2.591, 6.149, 10.647], [6.229, 2.314, 7.289], [7.342, 1.632, 13.693], [3.01, 4.262, 12.372], [0.662, 1.818, 6.762], [0.393, 9.435, 6.155], [3.767, 2.085, 8.223], [6.037, 2.273, 5.691], [2.039, 2.406, 6.187], [8.977, 3.139, 7.96], [6.831, 1.205, 8.289], [0.085, 0.127, 11.085], [0.237, 0.528, 5.856], [6.647, 10.227, 7.668], [4.456, 2.57, 5.55], [3.451, 2.866, 6.806], [8.015, 9.428, 11.0], [1.895, 8.942, 5.714], [1.886, 4.788, 11.281], [9.952, 2.892, 6.678], [6.951, 3.549, 5.18], [3.434, 4.455, 7.088], [9.718, 8.455, 5.562], [8.378, 7.651, 6.097], [4.097, 2.551, 10.858], [1.804, 3.749, 10.002], [3.227, 8.516, 6.569], [8.982, 0.227, 10.732], [0.498, 5.078, 11.951], [0.134, 10.206, 12.653], [3.613, 6.975, 6.241], [5.569, 3.393, 12.858], [4.997, 5.131, 10.907], [6.135, 9.835, 6.171], [8.857, 5.795, 9.814], [0.512, 7.299, 9.007], [7.844, 9.351, 12.646], [0.296, 9.447, 7.769], [5.799, 5.492, 6.546], [4.462, 3.831, 11.794], [1.074, 9.567, 10.26], [1.472, 0.142, 22.291], [5.307, 8.896, 21.812], [4.046, 7.398, 19.55], [0.104, 0.146, 23.764], [9.349, 6.954, 19.695], [9.309, 1.892, 23.391], [1.471, 7.142, 22.29], [9.309, 8.89, 23.394], [9.282, 4.401, 19.045], [9.569, 5.833, 15.701], [4.061, 10.062, 19.365], [1.512, 7.116, 20.186], [5.352, 7.145, 23.77], [5.703, 8.8, 19.523], [8.164, 0.142, 23.819], [4.713, 5.405, 19.739], [2.584, 1.892, 22.007], [0.444, 5.473, 19.578], [3.922, 3.676, 20.165], [6.542, 4.311, 19.702], [0.104, 7.145, 23.764], [8.164, 3.643, 23.818], [4.056, 8.891, 23.395], [6.72, 7.142, 22.296], [7.801, 9.186, 18.994], [0.056, 5.398, 21.806], [0.752, 1.777, 19.461], [7.832, 1.892, 22.008], [7.988, 2.633, 17.525], [6.861, 0.051, 16.896], [7.83, 5.754, 19.099], [1.471, 3.642, 22.29], [2.416, 8.752, 19.193], [8.163, 7.141, 23.82], [5.352, 0.144, 23.768], [7.833, 5.393, 22.007], [1.158, 3.644, 20.192], [4.305, 1.746, 19.877], [7.834, 8.892, 22.008], [5.352, 3.644, 23.77], [4.056, 5.392, 23.396], [0.771, 5.274, 17.641], [6.511, 6.978, 20.167], [4.057, 1.891, 23.397], [6.206, 3.622, 17.326], [2.723, 8.674, 17.277], [0.057, 8.897, 21.807], [5.306, 5.397, 21.812], [0.407, 8.867, 18.428], [0.104, 3.644, 23.762], [2.911, 3.643, 23.818], [5.165, 9.359, 15.322], [5.503, 1.982, 18.313], [7.572, 0.876, 18.561], [2.651, 1.68, 18.794], [6.721, 0.141, 22.296], [9.373, 0.688, 19.476], [4.828, 5.1, 17.749], [6.356, 0.327, 20.166], [2.912, 0.142, 23.818], [9.679, 4.19, 16.863], [0.056, 1.897, 21.805], [2.585, 8.893, 22.004], [1.35, 10.446, 20.232], [9.308, 5.392, 23.392], [6.72, 3.643, 22.296], [5.305, 1.898, 21.812], [7.794, 6.162, 14.782], [9.94, 0.287, 15.611], [2.911, 7.142, 23.817], [9.632, 9.085, 19.808], [2.584, 5.393, 22.006], [8.657, 4.557, 11.727], [0.246, 7.401, 12.508], [3.962, 6.94, 16.12], [2.467, 10.048, 13.741], [0.371, 7.901, 16.265], [1.709, 7.986, 14.31], [5.801, 8.195, 17.545], [5.784, 6.652, 14.412], [7.566, 5.254, 17.147], [0.27, 2.099, 17.549], [7.616, 4.221, 14.206], [7.633, 8.386, 15.443], [5.714, 2.946, 15.505], [8.848, 0.287, 13.92], [6.091, 8.504, 13.605], [3.819, 0.506, 16.866], [1.903, 1.141, 15.537]]}, "structure_after_r2SCAN": {"cell_angstrom": [10.5, 10.5, 29.0], "elements": "O O Si Si O O O O O Si O O O Si Si Si O O Si O Si O O Si O Si O Si O O O O O O O Si Si O Si O Si Si Si O O O Si Si O Si O O O O Si O O Si O O O O O O Si O O O O O Si O Hf O O O O Hf Hf Hf O O O O O Hf O Hf O Hf O O O O Hf Hf O O Hf O O O Hf Hf Hf O O O O Hf O O Hf O O Hf Hf O O O O O O O O Hf O Hf O O O O Hf O O O Hf Hf O Hf O O Hf O Sr Sr Sr Sr Sr O O O O O O O O In In Sr O", "tags": "01011100010100111110101100111011011000000010000101000001101110110101001122121222111121212111222212121112122211222112112212211112111212212221121211111111111111111", "positions_angstrom": [[4.548, 9.423, 6.221], [9.851, 3.416, 9.323], [1.286, 8.733, 8.83], [0.731, 2.622, 9.651], [10.808, 3.358, 15.039], [4.04, 0.005, 9.919], [8.358, 1.677, 8.391], [8.595, 7.397, 7.685], [8.01, 4.345, 7.496], [4.173, 6.354, 10.196], [7.079, 8.586, 5.732], [0.614, 1.619, 10.923], [4.397, 6.359, 8.608], [4.321, 5.8, 7.112], [4.933, 9.421, 10.771], [0.992, 1.982, 15.604], [8.888, 8.231, 10.277], [8.67, 6.578, 12.905], [7.206, 9.462, 16.066], [0.946, 1.65, 8.373], [9.322, 7.091, 9.142], [2.76, 8.645, 8.143], [6.057, 1.514, 9.641], [6.817, 3.049, 14.034], [8.089, 6.135, 5.505], [7.242, 4.876, 6.152], [6.509, 9.446, 10.335], [4.432, 1.57, 9.627], [4.723, 9.784, 12.326], [6.336, 0.711, 5.249], [4.518, 7.863, 10.645], [2.636, 6.109, 10.66], [6.229, 2.314, 7.289], [7.816, 1.916, 13.482], [3.159, 4.236, 12.371], [0.662, 1.818, 6.762], [0.393, 9.435, 6.155], [3.767, 2.085, 8.223], [6.037, 2.273, 5.691], [2.039, 2.406, 6.187], [8.977, 3.139, 7.96], [6.831, 1.205, 8.289], [0.03, 0.104, 11.0], [0.237, 0.528, 5.856], [6.647, 10.227, 7.668], [4.456, 2.57, 5.55], [3.451, 2.866, 6.806], [8.019, 9.42, 10.923], [1.895, 8.942, 5.714], [1.988, 4.726, 11.308], [9.952, 2.892, 6.678], [6.951, 3.549, 5.18], [3.434, 4.455, 7.088], [9.718, 8.455, 5.562], [8.378, 7.651, 6.097], [4.198, 2.526, 10.891], [1.869, 3.685, 10.031], [3.227, 8.516, 6.569], [8.977, 0.19, 10.521], [0.604, 5.01, 11.974], [0.04, 10.14, 12.536], [3.613, 6.975, 6.241], [5.838, 3.517, 12.762], [5.074, 5.138, 10.85], [6.135, 9.835, 6.171], [8.9, 5.735, 9.766], [0.512, 7.299, 9.007], [7.843, 9.474, 12.548], [0.296, 9.447, 7.769], [5.799, 5.492, 6.546], [4.609, 3.843, 11.766], [1.108, 9.584, 10.231], [2.136, 0.439, 21.97], [5.971, 9.193, 21.491], [4.699, 7.631, 19.058], [0.767, 0.443, 23.443], [9.994, 7.241, 19.418], [9.973, 2.189, 23.071], [2.135, 7.439, 21.969], [9.973, 9.188, 23.073], [9.969, 4.643, 18.781], [10.048, 6.106, 15.346], [4.708, 10.341, 19.156], [2.188, 7.408, 19.863], [6.016, 7.442, 23.449], [6.367, 9.096, 19.233], [8.828, 0.439, 23.499], [5.369, 5.602, 19.469], [3.248, 2.189, 21.687], [1.095, 5.776, 19.273], [4.561, 3.914, 19.884], [7.199, 4.522, 19.552], [0.768, 7.442, 23.444], [8.827, 3.94, 23.498], [4.72, 9.188, 23.074], [7.384, 7.439, 21.976], [8.442, 9.52, 18.698], [0.72, 5.695, 21.486], [1.437, 2.096, 19.121], [8.496, 2.19, 21.687], [8.654, 2.981, 17.175], [7.895, 0.383, 16.454], [8.493, 5.949, 18.943], [2.135, 3.939, 21.97], [3.045, 9.088, 18.891], [8.827, 7.438, 23.5], [6.016, 0.441, 23.448], [8.496, 5.69, 21.686], [1.842, 3.955, 19.858], [5.031, 1.986, 19.545], [8.498, 9.189, 21.687], [6.016, 3.941, 23.45], [4.72, 5.689, 23.076], [1.36, 5.668, 17.308], [7.151, 7.277, 19.858], [4.721, 2.188, 23.076], [6.868, 3.856, 16.858], [3.328, 9.095, 16.982], [0.721, 9.194, 21.487], [5.97, 5.694, 21.492], [1.025, 9.161, 18.139], [0.767, 3.941, 23.442], [3.575, 3.94, 23.498], [5.966, 9.898, 15.078], [6.248, 2.269, 18.001], [8.273, 1.194, 18.253], [3.344, 1.964, 18.471], [7.385, 0.438, 21.976], [10.049, 1.011, 19.155], [5.497, 5.236, 17.487], [7.008, 0.635, 19.845], [3.576, 0.439, 23.498], [10.272, 4.502, 16.561], [0.72, 2.194, 21.485], [3.249, 9.19, 21.683], [2.005, 10.755, 19.909], [9.972, 5.689, 23.072], [7.384, 3.94, 21.976], [5.969, 2.195, 21.492], [8.17, 6.437, 14.713], [10.625, 0.628, 15.212], [3.575, 7.439, 23.497], [10.27, 9.383, 19.518], [3.248, 5.69, 21.685], [8.779, 4.521, 11.713], [0.441, 7.4, 12.431], [4.582, 7.207, 16.326], [2.398, 10.392, 13.399], [0.877, 8.1, 16.018], [1.953, 8.262, 13.984], [6.477, 8.626, 17.245], [6.15, 6.983, 14.482], [8.162, 5.627, 16.999], [0.92, 2.441, 17.215], [7.642, 4.389, 14.604], [8.366, 8.658, 15.206], [5.94, 2.769, 15.37], [9.001, 0.276, 14.013], [6.076, 8.68, 13.408], [4.347, 0.948, 16.411], [2.487, 1.623, 15.112]]}, "run_times": ["melt and quench of 2 cells with the learned potential PET-MAD, 64 runs (161 atoms): 3,834 to 8,552 s each on 4 vCPUs (AMD EPYC).", "r²SCAN relaxation, 128 runs (161 atoms): 103 to 1,333 s each on 16 vCPUs (AMD EPYC, Intel Xeon).", "HSE06 single point, 4 runs (161 atoms): 414 to 574 s each on 16 vCPUs (AMD EPYC)."]}